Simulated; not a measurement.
{"formula": "KC3O5N4H", "space_group": "P-1", "property": "Seebeck coefficient against doping and temperature", "of": {"carriers": "electrons"}, "method": {"name": "Boltzmann equation at a constant relaxation time, on r²SCAN's bands with spin–orbit coupling", "program": "The DFT code and BoltzTraP2 26.3.1", "known_error": "In our only tests with gaps over 1 eV in r²SCAN, on three oxides and TiCoSb, whose gaps reach 2.2 eV, it fell short of all 14 measured coefficients, typically by a third."}, "notes": ["BoltzTraP2 interpolated the bands from 61 k-points that symmetry leaves distinct, and misses further points near the edges by about 1 meV.", "Each mass is that of one parabolic band with as many electrons and the same conductivity or Seebeck coefficient.", "The values without an axis are for grains of all orientations side by side. In so low a symmetry the axes are the conductivity's principal ones, which are found anew at each doping and temperature.", "While one sign of carrier conducts, the coefficient depends on how the relaxation time changes with energy, and not on its length. The second set of values has scattering in proportion to the density of states, which in doped crystals missed measurements by more, nearly always falling short, and sometimes had the wrong sign.", "The highest power factor is sought among the dopings of 10¹⁷ to 10²¹ per cm³ that give the coefficient the carriers' own sign, and leave the Fermi level within 0.5 eV of the gap.", "Doping only moves the Fermi level in the static crystal's bands, which is crude at 10²¹ per cm³. Phonon drag and polarons are left out, and whether the crystal can be so doped or so heated isn't calculated.", "The remaining notes are on the crystal's structure and ground state.", "The gap in r²SCAN is typically 20 to 30% too narrow, by our tests."], "caution": "Some of these results are doubtful; see the notes after them.", "values": {"net_doping_per_cm3": [1e+18, 1e+19, 1e+20, 1e+21], "seebeck_coefficient_microvolt_per_K": {"300 K": [-745, -546, -348, -152], "600 K": [-783, -584, -386, -182], "900 K": [-793, -595, -396, -191]}, "seebeck_coefficient_with_scattering_by_density_of_states_microvolt_per_K": {"300 K": [-702, -504, -305, -107], "600 K": [-757, -558, -360, -157], "900 K": [-776, -578, -379, -175]}, "seebeck_coefficient_by_axis_microvolt_per_K": {"best conducting": {"300 K": [-746, -548, -350, -153], "600 K": [-784, -585, -386, -183], "900 K": [-794, -595, -396, -192]}, "second": {"300 K": [-728, -530, -332, -135], "600 K": [-772, -574, -375, -172], "900 K": [-786, -587, -388, -184]}, "third": {"300 K": [-812, -613, -414, -208], "600 K": [-810, -612, -412, -206], "900 K": [-808, -610, -411, -205]}}, "conductivity_over_relaxation_time_1e18_per_ohm_m_s": {"300 K": [0.0019, 0.019, 0.18, 1.5], "600 K": [0.0009, 0.009, 0.089, 0.79], "900 K": [0.00058, 0.0058, 0.058, 0.52]}, "conductivity_over_relaxation_time_by_axis_1e18_per_ohm_m_s": {"best conducting": {"300 K": [0.004, 0.04, 0.39, 3.3], "600 K": [0.0019, 0.019, 0.19, 1.7], "900 K": [0.0013, 0.013, 0.12, 1.1]}, "second": {"300 K": [0.0014, 0.013, 0.13, 1.0], "600 K": [0.00059, 0.0059, 0.058, 0.5], "900 K": [0.00036, 0.0036, 0.036, 0.32]}, "third": {"300 K": [0.00025, 0.0025, 0.026, 0.26], "600 K": [0.00018, 0.0018, 0.018, 0.17], "900 K": [0.00013, 0.0013, 0.013, 0.12]}}, "fermi_level_above_the_conduction_band_bottom_eV": {"300 K": [-0.18, -0.12, -0.06, 0.0], "600 K": [-0.41, -0.29, -0.17, -0.05], "900 K": [-0.65, -0.47, -0.29, -0.11]}, "conductivity_mass_in_electron_masses": {"300 K": [15, 15, 15, 19], "600 K": [31, 31, 32, 36], "900 K": [48, 48, 49, 54]}, "seebeck_mass_in_electron_masses": {"300 K": [7.0, 7.0, 6.9, 6.2], "600 K": [4.7, 4.7, 4.6, 4.1], "900 K": [3.4, 3.4, 3.4, 3.0]}, "highest_power_factor_over_relaxation_time_1e10_W_per_m_K2_s": {"300 K": 3.8, "600 K": 2.7, "900 K": 1.9}, "doping_at_that_power_factor_per_cm3": {"300 K": 6e+20, "600 K": 8e+20, "900 K": 9e+20}, "seebeck_coefficient_at_that_power_factor_microvolt_per_K": {"300 K": -194, "600 K": -204, "900 K": -205}, "gap_of_these_bands_eV": 2.97}, "structure": {"cell": {"a": 6.815, "b": 7.218, "c": 7.836, "alpha": 85.09, "beta": 82.54, "gamma": 65.01}, "sites": [["K", "2i", 0.1909, 0.1642, 0.4354], ["C", "2i", 0.2376, 0.1319, 0.902], ["C", "2i", 0.3903, 0.3282, 0.8403], ["C", "2i", 0.4876, 0.4552, 0.7418], ["O", "2i", 0.1611, 0.7176, 0.7737], ["O", "2i", 0.1991, 0.5404, 0.4042], ["O", "2i", 0.1983, 0.8244, 0.2863], ["O", "2i", 0.2804, 0.1776, 0.0501], ["O", "2i", 0.4222, 0.7771, 0.6247], ["N", "2i", 0.301, 0.2183, 0.7681], ["N", "2i", 0.2961, 0.6356, 0.3193], ["N", "2i", 0.3556, 0.6583, 0.7106], ["N", "2i", 0.3835, 0.3098, 0.0079], ["H", "2i", 0.1588, 0.0292, 0.9064]], "relaxed_in": "r²SCAN", "starting_structure": "a measured one from the Crystallography Open Database"}, "ground_state": {"method": "r²SCAN", "program": "dft", "energy_above_hull_meV_per_atom": 711, "magnetic_order": "none"}, "notes_on_the_results": {"notes": ["The electrons are so heavy that they may hop rather than move in bands, which the calculation assumes.", "The bands have a gap of 2.97 eV, against a gap of 2.97 eV without spin–orbit coupling.", "Within 0.3 eV of their bottom, the conduction bands have minima at the zone-boundary point k = (0, 0.5, 0) (one valley) and at the zone-boundary point k = (0, 0.5, 0.5) (one valley, 0.05 eV higher). Here k is in the reciprocal axes of the conventional cell. Valleys with a barrier of under 15 meV between them count as one."]}, "run_times": {"this_property": ["r²SCAN+SOC single point with band energies, 2 runs (28 atoms, 36 k-points): 29 s (bands at 32 k-points) and 31 s (bands at 61 k-points) on 16 vCPUs (AMD EPYC).", "BoltzTraP2, band interpolation and Boltzmann transport (28 atoms, 11 bands, 61 irreducible k-points): 4 s on 4 vCPUs (Intel Xeon).", "BoltzTraP2, band interpolation and search for valleys (28 atoms, 11 bands, 61 irreducible k-points): 2 s on 4 vCPUs (Intel Xeon).", "Together these used 16 vCPU-minutes."]}}